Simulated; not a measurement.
{"formula": "Cd4As2Br3", "space_group": "Pa-3", "property": "relaxed structure and ground state", "method": {"name": "r²SCAN-L", "program": "VASP 6.6.1", "in_general": "The crystal is relaxed with density functional theory in VASP, a plane-wave PAW code, using r²SCAN-L, a meta-GGA functional that takes the density's Laplacian in place of the orbitals' kinetic energy, with spin. DFT starts from a learned potential's guess (PET-MAD or PET-OMat) where that lies near the starting structure, and from the starting structure too where the guess goes far. A few collinear magnetic orders are tried wherever a moment survives, and the relaxation keeps the starting symmetry unless such an order lowers it. All this is at 0 K, for perfectly ordered crystals, without zero-point energy, spin–orbit coupling, a Hubbard U or long-range dispersion forces. VASP gives the energies, forces and stresses, and our own optimiser moves the atoms and the cell, with the stress corrected for the finite cutoff. With moments it converges badly in VASP at these settings. In our tests on 16 small magnets a tenth of its runs failed, and only four crystals had a result after four or more hours on 16 CPUs. Four elements that it doesn't take here converged in it to energies that seem too low by over 0.1 eV per atom, and a compound could do the same.", "caveats": ["In our tests this functional took one or more elements, which it isn't run on, to energies that seem too low by over 0.1 eV per atom. A compound could do the same."]}, "structure": {"cell": {"a": 12.812}, "sites": [["Cd", "8c", 0.2208, 0.2208, 0.2208], ["Cd", "24d", 0.013, 0.7489, 0.4711], ["As", "8c", 0.1043, 0.1043, 0.1043], ["As", "8c", 0.4455, 0.4455, 0.4455], ["Br", "24d", 0.0697, 0.7339, 0.6853]], "relaxed_in": "r²SCAN-L", "starting_structure": "a measured one from the Crystallography Open Database", "before_relaxation": {"space_group": "Pa-3", "cell": {"a": 12.625}, "sites": [["Cd", "8c", 0.2197, 0.2197, 0.2197], ["Cd", "24d", 0.0124, 0.7491, 0.4737], ["As", "8c", 0.1024, 0.1024, 0.1024], ["As", "8c", 0.4452, 0.4452, 0.4452], ["Br", "24d", 0.0683, 0.738, 0.6875]]}}, "values": {"volume_Å3_per_atom": 29.21, "density_g_per_cm3": 5.3, "formation_energy_eV_per_atom": -0.606, "band_gap_eV": 1.25, "least_direct_gap_eV": 1.25, "magnetic_order": "none"}, "measured": ["Measured at 150 K: a = 12.625 Å (Kars et al., Acta Crystallographica E, 2014; COD 2239407). The relaxed volume is 4.5% larger. In the measured cell, the relaxed fractional coordinates put every atom within 0.07 Å of its measured place."], "notes_on_the_results": {"notes": ["Relaxed Cd₄As₂Br₃: space group Pa-3, 72 atoms in the primitive cell, 29.21 Å³ per atom, 5.30 g/cm³", "Neighbours: Cd1 has 1 As at 2.59 Å and 3 Br at 2.78 Å [CdAsBr₃, with angles of 89 and 126°]. Cd2 has 2 As at 2.57 and 2.59 Å and 2 Br at 2.84 and 2.99 Å [CdAs₂Br₂, with angles of 85 to 140°]. As1 has 4 Cd (3 at 2.57 and 1 at 2.59 Å). As2 has 1 As at 2.42 Å and 3 Cd at 2.59 Å. Br has 3 Cd (1 at 2.78, 1 at 2.84 and 1 at 2.99 Å). The shortest Cd–Cd distance is 3.89 Å.", "Formation energy: −0.606 eV per atom, from hcp Cd (space group P6_3/mmc), grey As (space group R-3m) and solid Br₂ (space group Cmce).", "Magnetism: no moments survive from a start with parallel spins.", "Band gap (r²SCAN-L): 1.25 eV, direct, at Γ."]}, "run_times": {"this_calculation": ["The learned potential PET-MAD, first guess at the structure, which DFT may not use (72 atoms): 17 s on 4 vCPUs (AMD EPYC).", "VASP, r²SCAN-L single point, 2 runs (72 atoms): 58 min (4 k-points, spin-polarised, light settings) and 78 min (3×3×3 k-mesh) on 16 vCPUs (AMD EPYC).", "The learned potential PET-OMat, finite-difference Hessian to precondition DFT's relaxation (72 atoms): 14 s on 4 vCPUs (AMD EPYC).", "VASP, r²SCAN-L relaxation (72 atoms, 4 k-points, 9 steps): 4.1 h on 32 vCPUs (AMD EPYC).", "VASP, r²SCAN-L single point with band energies (72 atoms, 4 k-points, bands at 8 k-points): 2.2 h on 16 vCPUs (AMD EPYC).", "Together these used 204 vCPU-hours."]}}